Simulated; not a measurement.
{"formula": "Ca2BiF", "space_group": "P2_1/c", "property": "point defect", "of": {"defect": "Te on Bi's site"}, "method": {"name": "HSE06 supercell at one k-point, with the atoms held where r²SCAN+rVV10 left them after a search in PBEsol, and corrected for its size", "program": "VASP 6.6.1, with our DFT code for the band gap and the permittivities, and pydefect 0.10.1 for the correction"}, "notes": ["Charges from +1 to −1 were calculated, in a supercell of 48 atoms whose images lie 9.7 Å apart. There, at one mean-value k-point, away from Γ, VASP relaxed ten defect structures with PBEsol, and then, with r²SCAN+rVV10, the best at each charge that the defect held. A relaxation stops, often at its first step in the second functional, once it is predicted to gain under 4 meV more in the first or 8 meV in the second, and that gain is counted. One that runs out of steps may have up to 50 meV left. The size correction (after Kumagai and Oba) uses a static permittivity of 13 to 29 by axis.", "Only the nearest neighbours are listed, so longer bonds may be left out.", "The remaining notes are on the crystal's structure and ground state.", "Without spin–orbit coupling, the gap in r²SCAN+rVV10 of a compound of Pb, Bi or Po can be far wider than the real one, as it is in PbTe and Bi₂Te₃.", "With spin–orbit coupling a gap in r²SCAN+rVV10 is usually too narrow, so it needn't be nearer the real one than the gap without."], "caution": "Some of these results are doubtful; see the notes after them.", "values": {"host_band_gap_eV": 1.56, "stable_charges": [1, 0], "further_charges_may_be_stable": true, "transition_levels": [{"charges": "+1/0", "above_valence_band_eV": null, "below_conduction_band_eV": null}]}, "structure": {"cell": {"a": 9.001, "b": 6.67, "c": 7.064, "beta": 101.91}, "sites": [["Ca", "4e", 0.0428, 0.2398, 0.3807], ["Ca", "4e", 0.3574, 0.5064, 0.2185], ["Bi", "4e", 0.2821, 0.5113, 0.688], ["F", "4e", 0.0993, 0.0449, 0.6561]], "relaxed_in": "r²SCAN+rVV10", "starting_structure": "a calculated one from the Alexandria database"}, "ground_state": {"method": "r²SCAN+rVV10", "program": "our DFT code", "energy_above_hull_meV_per_atom": 18, "magnetic_order": "none"}, "notes_on_the_results": {"notes": ["VASP then ran HSE06 on three of the defect's structures and on the perfect cell, with the atoms held. Those are the states that were stable in r²SCAN or might become so, and the hybrid hasn't tested any other charge. The valence-band top is the perfect cell's highest level, moved by r²SCAN's step from its k-point to the true top, and the gap of 1.6 eV is HSE06's by our DFT code. These values leave out spin–orbit coupling, which narrows the ground state's gap by 0.42 eV.", "As the Fermi level rises through the gap, the defect's charge goes from +1 to 0. (+1/0) isn't settled: at a charge of 0, the search for a trapped electron found only one that has at most a quarter of its orbital on any one atom, and whose depth this method can't give. It isn't known whether the defect can turn negative.", "Counting from the valence-band top, the study from r²SCAN+rVV10's energies, in the same gap, has (+1/0) not settled.", "At a charge of +1, it has 7 Ca at 3.22 to 3.66 Å and 4 F at 3.45 to 3.84 Å, where Bi had 8 Ca at 3.18 to 3.67 Å and 4 F at 3.50 to 3.91 Å (of which 1 Ca is now 3.95 Å away).", "At a charge of −1 the extra electrons spread widely from each of the search's usual starting structures that settled in PBEsol, whose conduction band lies too low. So four distorted starting structures were relaxed again at a k-point where that band lies 0.15 eV higher. None gave a settled structure with those electrons localised in the gap. A DX centre isn't ruled out.", "These further numbers aren't settled. By HSE06's own states, at +1, 0 and −1, (+1/0) lies 0.19 eV inside the conduction band."], "on_the_method": {"known_error": "Twenty donors' levels were 0.13 eV from measured ones on average, but the eight deeper than 0.1 eV were 0.3 off and the worst 1.2."}}, "run_times": {"this_property": ["Our DFT code, r²SCAN single point (16 atoms, 24 k-points): 14 s on 4 vCPUs (AMD EPYC).", "Our DFT code, r²SCAN single point (16 atoms, 90 k-points): 11 s on 16 vCPUs (AMD EPYC).", "Our DFT code, r²SCAN single point with band energies (16 atoms, 24 k-points, bands at 74 k-points): 17 s on 16 vCPUs (AMD EPYC).", "Our DFT code, r²SCAN single point with band energies, 3 runs (16 atoms): from 17 s (24 k-points, bands at 10 k-points) to 24 s (24 k-points, bands at 22 k-points) on 4 vCPUs (AMD EPYC), summing to 62 s.", "Our DFT code, HSE06 single point with band energies (16 atoms, 40 k-points, bands at 2 k-points): 2.1 min on 32 vCPUs (AMD EPYC).", "Our DFT code, r²SCAN DFPT Γ-point phonons, permittivity and Born charges with their ground state (16 atoms, 36 k-points, 100-point k-mesh for the density and further k-points of its own for the field's response): 2.0 min on 16 vCPUs (AMD EPYC).", "pydefect, finite-size charge corrections, 16 runs: 2 to 3 s each on 4 vCPUs (AMD EPYC), summing to 36 s.", "Its runs, timed or not, include those on the perfect crystal, and the semilocal search for the defect's structures."]}}